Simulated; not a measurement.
{"material": "amorphous Ta₀.₈Hf₀.₂O₂.₄ on monolayer WSe₂", "family": "amorphous insulators on monolayer channels", "design": {"channel": "WSe2", "host": "Ta", "guest": "Hf", "share": 0.2, "nitrogen": 0}, "what": "one periodic stack of amorphous Ta₀.₈Hf₀.₂O₂.₄ and monolayer WSe₂, with two interfaces", "formula": "Hf7Ta28W12H8O88Se24", "method": "A stack is periodic, with one perfect trigonal prismatic sheet of 12 formula units between the two faces of a film of the insulator. The film was melted and quenched alone by the learned potential PET-MAD, with every mass set to 25 u, and four hydrogens on each face, which extra anions balance (two H₂O in an oxide). Restraints kept it within 21 Å, the anions apart, and each hydrogen on an anion near its face. That potential, with D3's dispersion, laid the sheet on the film and set the stack's height. Then r²SCAN+rVV10 relaxed its atoms for up to about eight steps at Γ, and r²SCAN at one other k-point lined up the sheet and the film's middle by the potentials at their atoms. The insulator's edges are medians over 6 cells of the glass alone, which PET-MAD quenched and r²SCAN relaxed. They are from PBE0 with 1/ε∞ of exact exchange, in one snapshot of PET-MAD's zero-point and 300 K vibrations. The sheet is cut from the 2H crystal, as r²SCAN+rVV10 relaxes that. Its edges are the free sheet's in HSE06, each moved as spin–orbit coupling moves r²SCAN's. The code is our DFT code, but for the crystal, the spin–orbit shifts and the glass's ε∞, which are VASP's.", "check_against_measurements": {"summary": "This method failed its check, against 20 barriers for holes by photoemission on MoS₂ and WS₂ of one or more layers. A change of insulator was 1.31 eV off (root mean square), where 0.5 was allowed and predicting no change gives 1.28. The values were 1.0 eV off, and the worst, one each of TiO₂ and ZnO, 2.5 eV. Three changes of channel on silica were 0.95 eV off, against 0.57. Six conduction edges by internal photoemission were from 0.4 eV too low to 1.4 eV too high. These figures are from before hydrogen was tethered to the anions in the melt. The channel's gap, which the barrier for electrons subtracts, is unchecked, as are the density, the permittivity and the bonds.", "properties": {}}, "caveats": ["The barriers rest on the dipoles of the film's faces, which the potential and the assumed amount of hydrogen set, and the standard errors leave that out. The potential feels no long-range field, and nothing keeps a film unpolarised. So a stack's barriers are for the film's middle, between faces whose own can differ by 2 eV. An insulator that is grown on a sheet may meet it quite differently, and its screening of the sheet's gap isn't included.", "A stack has a gap if r²SCAN gives it over 0.3 eV at its one k-point. The others are averaged in, and the mean is unsound if they are the majority.", "By our own rule, a cell is partly crystallised if its cations' strongest Bragg peak is over half a perfect crystal's. Glassy ones have 0.15 to 0.4 of it, and some lie between.", "The hybrid's gaps of these glasses can miss those of real films by about 2 eV either way. Silica's is 9.9 eV against a measured 8.9 (Afanas'ev and Stesmans, 2000).", "The quick quench leaves defects in some films, such as molecules of water, or silicon with under four anions."], "this_stack": {"electron_barrier_ev": 1.24, "hole_barrier_ev": 2.751, "r2scan_gap_at_one_k_point_ev": 2.306}, "mean_of_all_stacks": {"electron_barrier_ev": 0.631, "hole_barrier_ev": 3.361, "percent_with_a_gap": 100.0}, "partly_crystallised": false, "strongest_bragg_peak_of_the_cations": 0.34, "closest_pair_across_without_hydrogen": {"atoms": "Se–O", "angstrom": 3.21}, "hydrogens_on_no_anion": 0, "quench_ps": 13.8, "structure_from_learned_potential": {"lattice_angstrom": [[11.424, 0.0, 0.0], [-5.712, 9.894, 0.0], [0.0, 0.0, 26.792]], "sites_fractional": [["W", 0.1462, 0.6617, 0.062], ["Se", 0.8116, 0.3284, 0.9986], ["Se", 0.8097, 0.328, 0.1217], ["W", 0.3124, 0.9951, 0.0624], ["Se", 0.9787, 0.6621, 0.0007], ["Se", 0.9775, 0.6598, 0.1238], ["W", 0.1459, 0.1614, 0.0619], ["Se", 0.8128, 0.828, 0.9999], ["Se", 0.8109, 0.8281, 0.1242], ["W", 0.3123, 0.4955, 0.0617], ["Se", 0.9793, 0.1612, 0.9995], ["Se", 0.9785, 0.1621, 0.123], ["W", 0.4797, 0.829, 0.062], ["Se", 0.1459, 0.496, 0.9995], ["Se", 0.1444, 0.494, 0.1234], ["W", 0.4786, 0.3287, 0.0615], ["Se", 0.145, 0.9931, 0.0009], ["Se", 0.1452, 0.9952, 0.1245], ["W", 0.6451, 0.6616, 0.0617], ["Se", 0.3117, 0.3284, 0.9998], ["Se", 0.3121, 0.3287, 0.1238], ["W", 0.8113, 0.9943, 0.0615], ["Se", 0.4787, 0.6625, 0.9998], ["Se", 0.4789, 0.6616, 0.1241], ["W", 0.6443, 0.1612, 0.0608], ["Se", 0.3131, 0.8291, 0.0006], ["Se", 0.3123, 0.828, 0.1242], ["W", 0.8097, 0.4943, 0.0611], ["Se", 0.477, 0.1611, 0.9994], ["Se", 0.4797, 0.1629, 0.1239], ["W", 0.9778, 0.8282, 0.0627], ["Se", 0.6443, 0.4951, 0.999], ["Se", 0.6446, 0.4947, 0.1236], ["W", 0.9782, 0.3287, 0.061], ["Se", 0.6455, 0.9946, 0.9991], ["Se", 0.6462, 0.9966, 0.1236], ["O", 0.8609, 0.1618, 0.401], ["O", 0.5577, 0.1538, 0.3857], ["O", 0.3673, 0.3793, 0.3689], ["O", 0.8077, 0.9469, 0.6137], ["O", 0.7221, 0.8015, 0.6949], ["Ta", 0.3045, 0.6188, 0.4571], ["O", 0.5765, 0.3368, 0.7339], ["Hf", 0.9608, 0.4048, 0.2819], ["O", 0.955, 0.2242, 0.3005], ["O", 0.6144, 0.5383, 0.7972], ["O", 0.6626, 0.7018, 0.399], ["Ta", 0.0006, 0.3533, 0.6704], ["O", 0.2838, 0.8877, 0.4067], ["Ta", 0.4202, 0.6743, 0.7939], ["O", 0.06, 0.0928, 0.4295], ["Ta", 0.852, 0.3013, 0.5204], ["Ta", 0.2117, 0.1005, 0.8321], ["Hf", 0.2019, 0.8956, 0.6292], ["O", 0.9569, 0.8011, 0.2504], ["Ta", 0.9388, 0.1791, 0.7852], ["O", 0.9737, 0.0473, 0.7083], ["Ta", 0.4036, 0.0779, 0.4244], ["O", 0.2822, 0.3787, 0.5267], ["Ta", 0.3325, 0.2491, 0.3213], ["Ta", 0.7849, 0.9941, 0.6841], ["O", 0.769, 0.4256, 0.2791], ["O", 0.6341, 0.5173, 0.4704], ["Ta", 0.5155, 0.196, 0.5786], ["O", 0.4311, 0.7947, 0.463], ["O", 0.2955, 0.367, 0.2807], ["Ta", 0.7037, 0.4205, 0.6815], ["O", 0.0775, 0.1444, 0.8107], ["Hf", 0.3787, 0.8646, 0.5293], ["O", 0.6672, 0.4205, 0.3807], ["O", 0.1189, 0.5403, 0.6565], ["O", 0.6026, 0.7588, 0.7873], ["O", 0.3573, 0.4919, 0.7862], ["O", 0.4278, 0.6053, 0.8735], ["O", 0.1479, 0.1133, 0.3072], ["O", 0.0788, 0.3748, 0.5885], ["O", 0.8514, 0.3927, 0.6739], ["O", 0.8886, 0.2287, 0.8383], ["O", 0.0564, 0.8512, 0.6853], ["O", 0.8249, 0.9039, 0.5031], ["O", 0.6353, 0.9134, 0.3415], ["O", 0.3661, 0.0145, 0.5776], ["O", 0.4963, 0.2558, 0.301], ["Ta", 0.83, 0.6233, 0.276], ["O", 0.338, 0.0187, 0.8442], ["Ta", 0.7074, 0.6827, 0.7486], ["O", 0.188, 0.0411, 0.7535], ["O", 0.0498, 0.8521, 0.3871], ["O", 0.139, 0.7431, 0.8981], ["O", 0.9372, 0.4671, 0.5529], ["Ta", 0.5474, 0.7364, 0.3615], ["O", 0.4779, 0.3179, 0.5497], ["O", 0.0826, 0.1323, 0.5531], ["O", 0.017, 0.3307, 0.7394], ["O", 0.7771, 0.0497, 0.753], ["O", 0.9971, 0.6024, 0.2602], ["O", 0.3482, 0.764, 0.8358], ["O", 0.2135, 0.088, 0.6347], ["O", 0.1272, 0.2698, 0.6595], ["Hf", 0.1163, 0.5942, 0.5853], ["O", 0.4883, 0.624, 0.3075], ["Ta", 0.2815, 0.4814, 0.3308], ["O", 0.7912, 0.5861, 0.7196], ["O", 0.1748, 0.8155, 0.4966], ["O", 0.1227, 0.5921, 0.4295], ["O", 0.8216, 0.1176, 0.5311], ["O", 0.8188, 0.656, 0.3404], ["Ta", 0.0533, 0.8516, 0.7534], ["O", 0.3167, 0.9015, 0.6856], ["Ta", 0.5265, 0.5675, 0.6339], ["Ta", 0.4142, 0.8113, 0.6702], ["O", 0.5355, 0.548, 0.7072], ["Ta", 0.6627, 0.2888, 0.3328], ["O", 0.9113, 0.6448, 0.4399], ["Ta", 0.1117, 0.7581, 0.4342], ["Ta", 0.1903, 0.3005, 0.5847], ["O", 0.6639, 0.511, 0.6313], ["O", 0.28, 0.1025, 0.3741], ["Ta", 0.1621, 0.1381, 0.6924], ["O", 0.6728, 0.6039, 0.2456], ["O", 0.0907, 0.9024, 0.8327], ["Ta", 0.7395, 0.5841, 0.4139], ["O", 0.0648, 0.7313, 0.5964], ["Ta", 0.8188, 0.0898, 0.3383], ["O", 0.3131, 0.2878, 0.7192], ["O", 0.3743, 0.7233, 0.7338], ["O", 0.3092, 0.7836, 0.6048], ["O", 0.1631, 0.5115, 0.2922], ["O", 0.36, 0.6549, 0.3787], ["O", 0.1929, 0.1392, 0.8995], ["Ta", 0.7079, 0.8737, 0.5574], ["Hf", 0.4386, 0.3901, 0.4866], ["O", 0.8588, 0.1727, 0.6555], ["O", 0.703, 0.1586, 0.3079], ["Hf", 0.9682, 0.1034, 0.4941], ["O", 0.1386, 0.7548, 0.7763], ["Ta", 0.4591, 0.3929, 0.7649], ["O", 0.5707, 0.2487, 0.6425], ["O", 0.3738, 0.4098, 0.6174], ["O", 0.3903, 0.2222, 0.4535], ["O", 0.1502, 0.4002, 0.3818], ["O", 0.8804, 0.8072, 0.7753], ["O", 0.3761, 0.2628, 0.8163], ["O", 0.8194, 0.3498, 0.4587], ["O", 0.4487, 0.0323, 0.4856], ["O", 0.2508, 0.6328, 0.5243], ["Ta", 0.2284, 0.8337, 0.8389], ["O", 0.4031, 0.5345, 0.4553], ["Ta", 0.0714, 0.0173, 0.3699], ["O", 0.4384, 0.6694, 0.6434], ["O", 0.5578, 0.8981, 0.553], ["O", 0.8776, 0.387, 0.3538], ["O", 0.6731, 0.228, 0.5484], ["O", 0.8975, 0.9744, 0.3419], ["O", 0.6194, 0.6885, 0.5762], ["O", 0.5928, 0.947, 0.672], ["O", 0.0118, 0.3053, 0.482], ["Hf", 0.9752, 0.3701, 0.4137], ["O", 0.933, 0.3376, 0.2134], ["H", 0.083, 0.6827, 0.2551], ["H", 0.5928, 0.5979, 0.2612], ["H", 0.9541, 0.8818, 0.2588], ["H", 0.9227, 0.2508, 0.2061], ["H", 0.4289, 0.6417, 0.9062], ["H", 0.1222, 0.1563, 0.9098], ["H", 0.4404, 0.5284, 0.877], ["H", 0.0666, 0.7511, 0.913]]}, "structure_after_r2scan": {"lattice_angstrom": [[11.424, 0.0, 0.0], [-5.712, 9.894, 0.0], [0.0, 0.0, 26.792]], "sites_fractional": [["W", 0.1145, 0.6361, 0.0718], ["Se", 0.7803, 0.3028, 0.0089], ["Se", 0.7804, 0.3031, 0.1339], ["W", 0.2803, 0.9691, 0.0719], ["Se", 0.9476, 0.6367, 0.0096], ["Se", 0.9463, 0.6355, 0.1339], ["W", 0.1148, 0.1359, 0.0714], ["Se", 0.7804, 0.8022, 0.0092], ["Se", 0.7804, 0.8029, 0.1342], ["W", 0.2799, 0.4695, 0.0718], ["Se", 0.9474, 0.1362, 0.0093], ["Se", 0.947, 0.1353, 0.1327], ["W", 0.4474, 0.8032, 0.072], ["Se", 0.1142, 0.4702, 0.0091], ["Se", 0.1136, 0.4695, 0.1342], ["W", 0.4469, 0.3028, 0.0715], ["Se", 0.114, 0.9687, 0.0092], ["Se", 0.1139, 0.9696, 0.1342], ["W", 0.6143, 0.6358, 0.0718], ["Se", 0.2807, 0.3038, 0.0094], ["Se", 0.2804, 0.3027, 0.1341], ["W", 0.7795, 0.9683, 0.0713], ["Se", 0.4474, 0.6364, 0.0096], ["Se", 0.4473, 0.6358, 0.1342], ["W", 0.6141, 0.1366, 0.0715], ["Se", 0.2811, 0.8029, 0.0096], ["Se", 0.2804, 0.8027, 0.1344], ["W", 0.7796, 0.4687, 0.0714], ["Se", 0.4466, 0.1357, 0.0092], ["Se", 0.4474, 0.1365, 0.134], ["W", 0.9471, 0.8034, 0.0719], ["Se", 0.6134, 0.4692, 0.0091], ["Se", 0.6132, 0.4683, 0.134], ["W", 0.9473, 0.3041, 0.0714], ["Se", 0.6131, 0.9692, 0.0092], ["Se", 0.6144, 0.9701, 0.134], ["O", 0.8526, 0.121, 0.417], ["O", 0.5664, 0.1387, 0.3823], ["O", 0.332, 0.3332, 0.3714], ["O", 0.8323, 0.9641, 0.6127], ["O", 0.7242, 0.8284, 0.6915], ["Ta", 0.297, 0.5769, 0.4528], ["O", 0.5792, 0.3576, 0.7281], ["Hf", 0.9645, 0.3881, 0.2928], ["O", 0.9879, 0.2522, 0.3407], ["O", 0.6125, 0.558, 0.7897], ["O", 0.6936, 0.7184, 0.411], ["Ta", 0.0042, 0.3672, 0.6547], ["O", 0.284, 0.8733, 0.4124], ["Ta", 0.4178, 0.6948, 0.785], ["O", 0.0709, 0.0734, 0.4203], ["Ta", 0.8803, 0.2997, 0.5231], ["Ta", 0.2128, 0.1283, 0.8282], ["Hf", 0.22, 0.9367, 0.618], ["O", 0.9794, 0.7945, 0.2588], ["Ta", 0.9552, 0.2164, 0.7737], ["O", 0.982, 0.0831, 0.7058], ["Ta", 0.409, 0.0658, 0.42], ["O", 0.2868, 0.3943, 0.514], ["Ta", 0.3401, 0.2436, 0.3143], ["Ta", 0.7871, 0.0183, 0.6793], ["O", 0.7808, 0.4169, 0.2808], ["O", 0.6378, 0.4992, 0.472], ["Ta", 0.5359, 0.2094, 0.573], ["O", 0.4607, 0.7712, 0.4547], ["O", 0.3396, 0.3906, 0.2826], ["Ta", 0.7078, 0.4351, 0.6752], ["O", 0.0811, 0.1755, 0.8089], ["Hf", 0.4021, 0.8568, 0.5201], ["O", 0.6554, 0.4122, 0.3815], ["O", 0.1254, 0.5454, 0.6329], ["O", 0.5993, 0.7764, 0.7796], ["O", 0.3569, 0.5134, 0.7753], ["O", 0.435, 0.6312, 0.8645], ["O", 0.1636, 0.105, 0.2978], ["O", 0.0489, 0.3332, 0.574], ["O", 0.8612, 0.416, 0.6661], ["O", 0.9096, 0.2879, 0.821], ["O", 0.0898, 0.9333, 0.678], ["O", 0.8393, 0.8945, 0.5005], ["O", 0.6398, 0.9094, 0.3602], ["O", 0.3866, 0.0328, 0.5688], ["O", 0.5101, 0.2519, 0.3016], ["Ta", 0.8445, 0.6145, 0.2806], ["O", 0.3344, 0.0386, 0.8397], ["Ta", 0.7081, 0.6991, 0.7408], ["O", 0.1943, 0.0758, 0.7509], ["O", 0.058, 0.8333, 0.3812], ["O", 0.1391, 0.7685, 0.8931], ["O", 0.9453, 0.4765, 0.5492], ["Ta", 0.546, 0.7404, 0.391], ["O", 0.4822, 0.321, 0.5441], ["O", 0.1054, 0.1336, 0.5355], ["O", 0.0353, 0.3574, 0.7237], ["O", 0.7848, 0.0831, 0.7461], ["O", 0.0143, 0.5908, 0.2732], ["O", 0.3432, 0.7833, 0.8267], ["O", 0.2305, 0.1325, 0.619], ["O", 0.1296, 0.2795, 0.6467], ["Hf", 0.1163, 0.6372, 0.5702], ["O", 0.4992, 0.6196, 0.335], ["Ta", 0.3053, 0.4815, 0.3418], ["O", 0.7941, 0.6067, 0.7112], ["O", 0.1702, 0.7915, 0.5023], ["O", 0.1148, 0.5804, 0.4329], ["O", 0.8297, 0.1018, 0.5283], ["O", 0.8197, 0.6415, 0.3442], ["Ta", 0.0608, 0.8861, 0.7479], ["O", 0.3232, 0.9255, 0.6741], ["Ta", 0.5289, 0.5815, 0.6245], ["Ta", 0.4185, 0.8295, 0.66], ["O", 0.5406, 0.5673, 0.6986], ["Ta", 0.6742, 0.2903, 0.3372], ["O", 0.9136, 0.6493, 0.4457], ["Ta", 0.1092, 0.7418, 0.4372], ["Ta", 0.1917, 0.2936, 0.573], ["O", 0.6624, 0.5169, 0.6243], ["O", 0.2877, 0.0806, 0.3669], ["Ta", 0.164, 0.1501, 0.6829], ["O", 0.6928, 0.6033, 0.2481], ["O", 0.0895, 0.9274, 0.8237], ["Ta", 0.7439, 0.5824, 0.417], ["O", 0.0671, 0.7655, 0.5971], ["Ta", 0.8213, 0.074, 0.3501], ["O", 0.3145, 0.3037, 0.7095], ["O", 0.3742, 0.7463, 0.724], ["O", 0.3141, 0.8001, 0.5942], ["O", 0.1701, 0.4891, 0.3058], ["O", 0.3416, 0.6519, 0.382], ["O", 0.1952, 0.1511, 0.8973], ["Ta", 0.7362, 0.8979, 0.5548], ["Hf", 0.4397, 0.3797, 0.4793], ["O", 0.8524, 0.1883, 0.6447], ["O", 0.745, 0.1698, 0.3125], ["Hf", 0.9693, 0.0891, 0.4813], ["O", 0.1422, 0.7855, 0.7673], ["Ta", 0.4571, 0.4115, 0.7564], ["O", 0.5801, 0.2581, 0.6382], ["O", 0.3739, 0.4305, 0.6047], ["O", 0.3911, 0.2034, 0.4511], ["O", 0.1892, 0.4203, 0.4059], ["O", 0.8826, 0.8269, 0.7668], ["O", 0.3762, 0.2886, 0.81], ["O", 0.8425, 0.3416, 0.4607], ["O", 0.4684, 0.0221, 0.4786], ["O", 0.2682, 0.6358, 0.5175], ["Ta", 0.226, 0.8554, 0.8334], ["O", 0.441, 0.5415, 0.4405], ["Ta", 0.086, 0.9996, 0.3613], ["O", 0.4473, 0.6893, 0.6359], ["O", 0.5726, 0.9036, 0.5507], ["O", 0.8755, 0.3936, 0.3623], ["O", 0.6954, 0.2325, 0.5469], ["O", 0.9108, 0.9778, 0.3345], ["O", 0.635, 0.7071, 0.5723], ["O", 0.5966, 0.9666, 0.6636], ["O", 0.0264, 0.2931, 0.4803], ["Hf", 0.9819, 0.3454, 0.4118], ["O", 0.9507, 0.2951, 0.2318], ["H", 0.1041, 0.6674, 0.2703], ["H", 0.6081, 0.5859, 0.2625], ["H", 0.9587, 0.8667, 0.2562], ["H", 0.9215, 0.2104, 0.2154], ["H", 0.4593, 0.6917, 0.8926], ["H", 0.1399, 0.1816, 0.9133], ["H", 0.4809, 0.5798, 0.8678], ["H", 0.0769, 0.7798, 0.914]]}, "definitions": "The barrier for holes is the channel's valence edge less the insulator's, and that for electrons is the insulator's conduction edge less the channel's. By our own rule, the glass's valence edge passes over one filled level for every 20 anions, which in oxides usually puts it 0.2 to 0.7 eV under the highest, and with nitrogen can put it further. Its conduction edge passes over up to as many empty levels that are spread over fewer than ten atoms.", "run_times": ["r²SCAN and HSE06 on the channel in our DFT code, 2 runs (3 to 12 atoms): 24 to 45 s each on 16 vCPUs (AMD EPYC, Intel Xeon).", "melt, quench and vibrations of the glass with PET-MAD, 6 runs (102 atoms): 1,448 to 2,273 s each on 4 vCPUs (AMD EPYC).", "r²SCAN relaxation of the glass in our DFT code, 6 runs (102 atoms): 154 to 651 s each on 16 vCPUs (AMD EPYC, Intel Xeon).", "levels of the glass in our DFT code, once with HSE06 and twice with dielectric-dependent PBE0, 6 runs (102 atoms): 283 to 591 s each on 16 vCPUs (AMD EPYC, Intel Xeon).", "melt and quench of the film with PET-MAD, 16 runs (131 atoms): 1,069 to 2,166 s each on 4 vCPUs (AMD EPYC, Intel Xeon).", "relaxation of the sheet on the film with PET-MAD and D3, 16 runs (167 atoms): 312 to 773 s each on 4 vCPUs (AMD EPYC, Intel Xeon).", "r²SCAN+rVV10 relaxation of the stack in our DFT code, 16 runs (167 atoms): 87 to 355 s each on 16 vCPUs (AMD EPYC, Intel Xeon)."]}